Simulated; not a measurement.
{"formula": "Na2Li2SeS", "space_group": "P4mm", "property": "Bader charges", "method": {"name": "r²SCAN, with Bader's analysis of the density", "program": "our DFT code", "known_error": "In our tests on over 100 crystals, our DFT code's and VASP's mean charges of an element differed by 0.01 e in the median, and by about 0.3 e at most, in perchlorates, where our DFT code's match a calculation with all the electrons."}, "notes": ["A Bader charge is not an oxidation state: in a salt it's usually smaller, and in an alloy it also counts how the atoms share the space.", "Our own script averages the atoms' charges, and gives any maximum of the density on a bond between two like atoms of a non-metal or metalloid to those atoms.", "The remaining notes are on the crystal's structure and ground state.", "The gap in r²SCAN is typically 20 to 30% too narrow, by our tests."], "structure": {"cell": {"a": 4.103, "c": 6.654}, "sites": [["Na", "1a", 0, 0, 0], ["Na", "1b", 0.5, 0.5, 0.2984], ["Li", "2c", 0.5, 0, 0.6632], ["Se", "1a", 0, 0, 0.4345], ["S", "1b", 0.5, 0.5, 0.872]], "relaxed_in": "r²SCAN", "starting_structure": "a calculated one from the Open Quantum Materials Database"}, "values": {"mean_charges_e": {"Na": 0.84, "Li": 0.87, "Se": -1.7, "S": -1.73}, "mean_basin_volumes_Å3": {"Na": 9.9, "Li": 3.5, "Se": 44.2, "S": 40.9}}, "ground_state": {"method": "r²SCAN", "program": "our DFT code", "energy_above_hull_meV_per_atom": 13, "magnetic_order": "none"}, "run_times": {"this_property": ["Our DFT code, r²SCAN single point with Bader charges (6 atoms, 384 k-points): 10 s on 4 vCPUs (Intel Xeon)."]}}